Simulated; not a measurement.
{"formula": "Sc6PdTe2", "space_group": "P-62m", "property": "a calculation that gave no result", "of": {"calculation": "magnetocrystalline anisotropy", "settings": {"functional": "r2SCAN", "self-consistent": false}}, "method": {"name": "magnetocrystalline anisotropy, for the crystal as relaxed in r²SCAN", "program": "dft"}, "caution": "The crystal's structure or ground state is in some doubt; see the notes after the results.", "structure": {"cell": {"a": 7.817, "c": 3.781}, "sites": [["Sc", "3f", 0.3949, 0, 0], ["Sc", "3g", 0.7531, 0, 0.5], ["Pd", "1a", 0, 0, 0], ["Te", "2d", "1/3", "2/3", 0.5]], "relaxed_in": "r²SCAN", "starting_structure": "a calculated one from the Alexandria database"}, "ground_state": {"method": "r²SCAN", "program": "dft", "energy_above_hull_meV_per_atom": 7, "magnetic_order": "ferromagnetic", "kind_of_order_is_decided_in_this_method": false}, "notes_on_the_results": {"notes": ["The anisotropy is not settled, since the spins' response to spin–orbit coupling could not be solved.", "The remaining notes are on the crystal's structure and ground state.", "DFT often gives a metal weak moments that the real one lacks, so this one's may not be real."]}, "run_times": {"this_calculation": ["r²SCAN single point with force-theorem magnetic anisotropy, stopped by an error (9 atoms, 250 k-points, spin-polarised): 70 s on 16 vCPUs (AMD EPYC)."]}}